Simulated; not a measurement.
{"formula": "Ta3I7", "space_group": "Cmce", "property": "spin–orbit splittings at the band edges", "method": {"name": "r²SCAN with spin–orbit coupling", "program": "dft", "known_error": "In our tests on 11 semiconductors with no atom heavier than tellurium, r²SCAN's split-off energies were typically 5% under the measured ones (in Carrier and Wei, arXiv:cond-mat/0403409), while its gaps are usually too narrow, and its spin splittings have had only one test against measurement (Sakano et al., arXiv:1205.3005)."}, "notes": ["The bands, and so the gap, were made self-consistent with spin–orbit coupling, with no atom moved.", "The crystal has an inversion, which with time reversal keeps every level twofold, so no band's spins are split.", "Coordinates of k are in the reciprocal axes of the conventional cell."], "caution": "The crystal's structure or ground state is in some doubt; see the notes after the results.", "values": {"r²SCAN_gap_without_the_coupling_eV": 0.92, "r²SCAN_gap_with_the_coupling_eV": 0.9, "valence_top_at": "Γ", "conduction_bottom_at": "near k = (0.5, 0, 0)", "valence_spin_splitting_meV": 0, "valence_spin_splitting_coefficient_α_eV_Å": 0, "conduction_spin_splitting_meV": 0, "conduction_spin_splitting_coefficient_α_eV_Å": 0}, "structure": {"cell": {"a": 15.112, "b": 14.583, "c": 12.603}, "sites": [["Ta", "8f", 0, 0.1051, 0.0727], ["Ta", "16g", 0.1026, 0.0542, 0.8949], ["I", "8d", 0.2577, 0, 0], ["I", "8e", 0.25, 0.3588, 0.25], ["I", "8f", 0, 0.135, 0.734], ["I", "16g", 0.1229, 0.0967, 0.24], ["I", "16g", 0.1234, 0.2291, 0.9859]], "relaxed_in": "r²SCAN+rVV10", "starting_structure": "a measured one from the Crystallography Open Database"}, "ground_state": {"method": "r²SCAN+rVV10", "program": "dft", "energy_above_hull_meV_per_atom": 0, "magnetic_order": "none"}, "notes_on_the_results": {"notes": ["Without the coupling, neither edge is a threefold level that lies clear of the other bands, so no split-off energy is given.", "The remaining notes are on the crystal's structure and ground state.", "At its size, the gap in r²SCAN+rVV10 is typically 20 to 40% too narrow, by our tests, and can be under half the real one."]}, "run_times": {"this_property": ["r²SCAN single point (40 atoms, 8 k-points): 50 s on 4 vCPUs (Intel Xeon).", "r²SCAN single point (40 atoms, 32 k-points): 31 s on 16 vCPUs (Intel Xeon).", "r²SCAN single point with band energies, 3 runs (40 atoms, 3×3×3 k-mesh): from 25 s (bands at 16 k-points) to 1.8 min (bands at 34 k-points) on 16 vCPUs, summing to 2.7 min.", "r²SCAN+SOC single point with band energies (40 atoms, 16 k-points, with a search for the band edges over many further k-points): 3.3 min on 16 vCPUs (Intel Xeon).", "Together these used 1.8 vCPU-hours."]}}